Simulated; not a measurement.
{"film": "amorphous Ga–Zn oxide (Ga:Zn = 2:1)", "defect": "a proton", "series": "Protons in whole cells of amorphous In–Ga–Zn oxides, from film to film", "method": "Plane-wave PAW DFT in our DFT code, at the one k-point (¼, ¼, ¼) and at the film's own fixed lattice. r²SCAN found the structures, with the middle of a smooth cutoff at 330 eV in the searches and then at 540 eV. HSE06, DD-PBE0 and HISS are single points at those structures, at 510 eV. DD-PBE0 has 1/ε∞ = 0.313 of exact exchange, by the film's calculated ε∞, and HISS is a double range-separated hybrid. An even number of electrons was relaxed without spin, and then tested for a lower magnetic state in r²SCAN, but not in the hybrids. \"HSE06, relaxed\" has each structure converged again in HSE06. The search alone was at the k-point (½, ½, ½). A site is named by the metals about its O in the perfect film. The proton was relaxed from three starts on every O, and from more on the lower ones, with no anneal of the film. The hydride was relaxed in holes throughout the cell, and again about the lowest. A minimum or a hop wasn't kept if its atoms that move over 0.5 Å are 20 or more, and form a chain across the cell, and so join their own images. A glass can relax for good when it's disturbed. So at low or limiting minima the defect was undone and the film relaxed, and any gain of over 0.05 eV was added back there, and at each minimum that is nearer to that film than to the first. That test can miss a gain, so a low site may still owe some of its depth to one. It can also find a gain that a form hadn't taken, which puts that form too high. At −1, H was also searched throughout the cell as a hydroxyl beside two electrons that metals trap, mostly by drawing two metals together as the O between them made way. That search was at (¼, ¼, ¼), and passed over any form whose undoing left the glass itself lower. Each such form has its own correction for images. It had no hops, so how fast it arises is unknown. The table's energies are r²SCAN single points at 540 eV on the search's structures. An O's lowest minimum may also be one that the search for hops came upon, and the low sites were searched hardest. The cell's lowest were relaxed again at 540 eV. A linear fit of ours, of the hybrids' energies to interatomic distances, then picked any further minima of charge +1 that a hybrid might put under the lowest, and up to three of those were converged too. One was passed over if it lay in another relaxed film, or if its own or a neighbour's undoing showed a gain in r²SCAN, or by that fit one of over half its depth in a hybrid. No value is the fit's. A formation energy has the Fermi level at the same method's conduction edge, with the atoms at rest, counts O from ½O₂ and H from ½H₂, and has Kumagai and Oba's correction for a charge's images, as the mean over the cell's converged structures at that charge. The level is the Fermi level at which the lowest forms that were found at the two charges tie, wherever they lie in the cell. It's counted from that edge, so one in the gap is negative. Lengths, charges and harmonic wavenumbers are r²SCAN's. In, Ga and Zn count as bonded to O within 2.65, 2.35 and 2.5 Å, and to H within 2.45, 2.2 and 2.25. A bond to O is broken or made if it passes that by 0.15 Å on both sides.", "film's_making": "The film is modelled by 8 cubic, periodic and stoichiometric cells of 168 atoms, with no surface and no hydrogen of their own. A learned potential cooled each from a melt, at 10 K/ps from 1,900 to 700 K, at no pressure. r²SCAN relaxed the cells to zero pressure, though a cube keeps a shear stress of about 1 GPa, and aged them: it put a vacancy (neutral, and +2) or a proton at each O, or a hydride beside each metal atom, relaxed, undid that and relaxed again, and kept any form that was over 0.04 eV lower with no O–O or metal–metal bond. A wider search can still find lower ones. A sputtered or ALD film isn't made so, and its structure may differ.", "known_errors": "In six cells of different compositions, r²SCAN's search for the proton went on with more starts at every O and about 70% more hops, which lowered the lowest site in one, by 0.06 eV. An anneal by a learned potential, of 32 ps at up to 900 K, then led to a deeper site in two, by 0.12 and 0.18 eV (9 and 15% of the long-range barrier), or in all six, by up to 0.5, if changes that span the cell count. None of those cells was of lowered density. Some of a site's depth in a hybrid may be a gain of the film's that r²SCAN lacks. The remaining tests were of defects at single sites in such films. Forms in five compositions were relaxed again in cells eight times as large, in r²SCAN at the lower cutoff and with no new search. Some bare vacancies then gave their electrons to the band, and fell by 0.4 to 1.5 eV (30% of r²SCAN's gap or more), so the small cell can hold forms that a film wouldn't. They were all three neutral ones whose filled level lay within 0.3 eV of the conduction edge, three of 13 from there to 0.7, and seven of nine at +1 within 0.6, but none of 13 deeper forms. With electrons kept at the defect, 39 levels moved by 0.05 eV (root mean square; 4% of that gap), and 81 formation energies by 0.06, but 20 others, in which more than five atoms move over 0.5 Å, by 0.18 (15%). At the same structures, 16 r²SCAN levels differed in VASP by 0.04 eV, and 40 formation energies by 0.07 (root mean squares; 3 and 5% of the gap). From each method's conduction edge, 29 levels lay on average 0.57 eV higher in r²SCAN than in the RPA with G₀W₀'s edge, and 0.40 higher in HSE06 (19 and 14% of G₀W₀'s gap). DD-PBE0's and HISS's differed from the RPA's by 2 and 5% of it (root mean squares), though their gaps are 17% wider. Those tests were made before the hydroxyl was searched at −1. With about twice the starts its energy stayed within 0.05 eV at 17 of 24 sites, fell at six, by up to 0.3 eV (about 25% of r²SCAN's gap), and rose at one, by 0.4. A site then also starts from the whole cell's other minima, which lowered about one in eight, by a median of 0.3 eV and up to 1.2. Others may be missed by as much. In cells eight times as large, 20 forms with two electrons trapped beside one H were relaxed again too. Five of the nine whose filled level lay over r²SCAN's conduction edge or within 0.3 eV of it gave them to the band, but none of 11 deeper ones. With their electrons kept, their levels moved by 0.05 eV (root mean square; 3% of r²SCAN's gap). With the hydroxyl, 13 r²SCAN levels differed in VASP by 0.02 eV (2% of the gap), and 11 lay on average 0.57 eV over the RPA's, HSE06's 0.36 over, DD-PBE0's 0.04 under and HISS's 0.06 over (19, 12, 1 and 2% of G₀W₀'s gap). The correction for images puts its whole charge at the H, which by a model of two point charges lowers its level by about 0.02 eV.", "lab_check": "We found no measured thermodynamic level or formation energy of this defect in an amorphous film, so those and their trends with composition are unchecked. r²SCAN and HSE06 make H a shallow donor in crystalline ZnO, In₂O₃ and β-Ga₂O₃, as H or muonium is observed to be, while DD-PBE0 and HISS put its (+1/−1) level 0.3 eV under β-Ga₂O₃'s conduction edge. In dense amorphous InGaZnO₄ each method makes the lowest H⁺ stabler than the lowest H⁻ up to the conduction edge, in all eight cells, and in HSE06 no neutral atom was stable at any of 58 sites, as measured carriers and muons imply. A hydroxyl beside two trapped electrons, which was searched after that check, is stabler than the cell's lowest H⁺ at the edge in one of them in DD-PBE0 and HISS, and in none in r²SCAN or HSE06. With no bar set, H⁻'s filled level there (at the 50 or so sites where it stood out from the valence band) was on average 27% shallower in HSE06 than a measured state that grows with H but may be OH's, and 3 to 6% deeper in HISS and DD-PBE0. Five of hydrogen's harmonic wavenumbers in crystalline ZnO and In₂O₃ were 5.3% from measured ones in r²SCAN (root mean square, with the stretches' anharmonicity taken out), which just misses our bar of 5%. HSE06's gap of amorphous InGaZnO₄ is 21% under measured ones, and DD-PBE0's and HISS's are 8 to 9% over.", "cell": {"name": "cell 5", "atoms": "Ga48 Zn24 O96", "side_Å": 12.79, "film's_density_g/cm³": 5.08, "defects_per_cm³": "5e+20"}, "table_in_r²SCAN": {"columns": "the O and its metals; and at its lowest minimum, H's distances to that O and to the next in Å, the furthest move of an atom of the film in Å, and the energy. Energies are in eV, over the table's lowest.", "rows": ["72 Ga2Zn 0.974 1.93 0.4 0.47", "73 Ga3 0.972 2.00 0.3 1.30", "74 Ga2Zn2 1.001 1.62 0.8 0.83", "75 Ga2Zn 1.003 1.65 1.1 0.14", "76 Ga2Zn 0.992 1.72 0.9 0.94", "77 Ga2Zn 1.005 1.68 0.3 0.78", "78 Ga2Zn2 0.996 1.58 1.8 0.52", "79 Ga3 1.025 1.48 1.1 0.72", "80 GaZn2 0.973 2.03 0.2 0.20", "82 Ga2Zn 0.979 2.02 1.0 0.81", "83 Ga3Zn 0.970 2.20 1.0 1.04", "84 Ga3 1.023 1.55 0.7 0.99", "85 Ga2Zn 0.981 1.94 1.4 0.49", "86 Ga2Zn 0.973 2.68 0.7 1.01", "87 Ga2Zn 0.989 1.94 0.7 0.88", "88 Ga3Zn 0.987 1.80 0.5 1.74", "89 GaZn2 0.976 1.87 0.9 0.00", "90 Ga2Zn 0.969 2.41 1.0 0.66", "91 Ga2Zn 0.969 2.77 0.8 0.91", "92 Ga2Zn 0.980 2.35 0.5 1.03", "93 Ga2Zn2 0.992 1.87 0.6 0.68", "94 Ga2Zn 0.992 1.88 1.2 0.76", "95 Ga2Zn 1.018 1.48 1.3 0.17", "96 Ga3 1.025 1.53 0.8 0.19", "97 Ga2Zn 0.980 1.64 1.0 0.76", "98 GaZn2 0.972 2.73 0.3 0.96", "99 Ga2Zn 0.974 2.11 0.4 0.86", "100 Ga3 0.987 1.82 0.6 0.60", "101 Ga2Zn 0.972 2.14 0.7 0.36", "102 Ga2Zn 0.978 2.22 0.3 0.42", "103 Ga2Zn2 0.970 2.47 1.0 1.03", "104 Ga2Zn 1.051 1.44 0.5 0.82", "105 Ga2Zn 0.986 1.68 0.9 0.53", "106 Ga3Zn 0.970 2.12 0.4 1.16", "107 Ga3 1.051 1.41 1.3 0.65", "108 GaZn2 0.997 1.60 0.5 0.15", "109 Ga2Zn 0.978 2.37 0.4 0.35", "110 Ga2Zn 0.980 2.08 0.6 0.38", "111 Ga2Zn 0.995 1.85 0.6 0.93", "112 Ga3Zn 0.971 2.39 0.8 0.35", "113 Ga2Zn 0.986 1.93 1.2 0.57", "114 Ga2Zn 0.983 1.85 0.4 0.33", "115 GaZn2 0.991 1.91 0.4 0.55", "116 Ga2Zn 1.003 1.77 0.5 1.07", "117 Ga2Zn 0.985 2.06 1.6 0.45", "118 Ga2Zn2 1.007 1.56 0.6 0.80", "119 GaZn2 0.999 1.76 0.3 0.47", "120 Ga2Zn 0.978 2.04 0.4 1.13", "121 Ga2Zn 0.969 2.34 1.5 0.50", "122 Ga2Zn 0.963 2.85 1.0 0.59", "123 Ga2Zn 0.997 1.76 0.3 0.60", "124 Ga3 0.969 2.45 0.5 0.01", "125 Ga3 0.972 2.08 1.4 0.28", "126 GaZn3 0.992 1.80 1.2 0.93", "127 GaZn3 0.987 1.95 1.0 0.90", "128 Ga2Zn 1.001 1.68 1.1 0.86", "129 Ga2Zn 0.974 2.33 0.5 0.64", "130 Ga2Zn 0.968 2.40 1.1 0.59", "131 GaZn2 0.970 2.23 1.3 0.11", "132 Ga2Zn 0.968 2.13 0.9 0.59", "133 Ga3 0.976 2.30 0.6 1.28", "134 Ga2Zn 0.970 2.33 0.4 0.62", "135 Ga2Zn 0.983 2.30 0.4 1.16", "136 Ga3Zn 0.985 1.72 0.7 0.75", "137 Ga3 0.984 2.13 0.6 1.13", "138 Ga2Zn 0.978 2.27 0.3 0.99", "139 Ga3 0.973 2.83 0.3 1.14", "140 GaZn3 0.968 2.54 1.5 0.43", "141 GaZn2 0.970 2.04 1.5 0.02", "142 Ga2Zn2 1.006 1.65 0.9 0.43", "143 Ga3Zn 0.987 1.82 0.4 0.44", "144 Ga4 1.001 1.52 0.7 0.60", "145 Ga3 0.978 2.06 0.2 1.42", "146 Ga2Zn 0.978 2.10 0.4 0.90", "147 GaZn2 0.967 2.79 0.4 0.20", "148 Ga2Zn 1.031 1.54 0.4 0.81", "149 Ga2Zn2 0.979 1.87 1.0 0.67", "150 Ga3Zn 0.988 1.86 0.8 0.65", "151 GaZn2 0.973 2.15 1.4 0.06", "152 Ga2Zn 0.971 2.51 0.5 0.96", "153 Ga2Zn 0.975 2.50 0.2 0.97", "154 Ga3 0.986 1.88 0.3 0.97", "155 Ga3 0.973 2.47 0.2 0.93", "156 Ga2Zn 0.974 2.36 0.3 0.26", "157 Ga2Zn2 0.972 2.05 0.7 0.80", "158 Ga3 0.989 1.83 0.3 1.03", "159 Ga2Zn 0.993 1.81 0.8 0.55", "160 Ga2Zn 0.985 1.88 0.3 1.13", "161 Ga3 1.057 1.40 1.1 0.86", "162 Ga3 0.988 1.91 0.6 0.88", "163 Ga3 0.976 2.77 0.3 1.40", "164 Ga2Zn 1.045 1.47 0.6 0.74", "165 Ga2Zn2 0.977 2.02 0.6 0.82", "166 Ga2Zn 0.975 2.51 0.5 0.97", "167 Ga3 1.029 1.53 0.9 0.28"], "mean_eV": 0.7, "standard_deviation_eV": 0.35, "mean_by_metals_eV": {"GaZn2": "0.27 at 10 sites", "Ga2Zn": "0.70 at 46 sites", "Ga2Zn2": "0.73 at 9 sites", "GaZn3": "0.75 at 3 sites", "Ga3": "0.84 at 19 sites", "Ga3Zn": "0.88 at 7 sites"}}, "O_on_which_no_minimum_was_kept": {"Ga2Zn": 1}, "cell's_gap_eV": {"r²SCAN": 2.04, "HSE06": 3.27, "DD-PBE0": 4.62, "HISS": 4.23, "HSE06, relaxed": 3.29}, "lowest_at_charge_+1": [{"site": "O 89 (GaZn2)", "its_metals_in_the_perfect_film_(and_how_many_O_each_has)": "Ga at 1.82 Å (4 O), Zn at 1.95 Å (4 O), Zn at 2.10 Å (4 O)", "hydrogen_is": "a hydroxyl", "hydrogen": [{"nearest_O_Å": 0.976, "next_O_Å": 1.87, "between_those_O_Å": 2.84, "nearest_O's_metals": "Ga at 1.85 Å (4 O), Zn at 2.07 Å (4 O)", "Bader_charge_e": 0.61}], "H's_wavenumbers_cm⁻¹": [3494, 1114, 631], "film's_change": {"furthest_move": "Zn by 0.86 Å", "move_over_0.5_Å": "1 Zn and 1 O", "bonds_broken": "2 Zn–O", "bonds_made": "3 Zn–O"}, "atoms_within_3.5_Å_xyz": "H 0.00 0.00 0.00; O -0.42 -0.87 -0.16; O 0.88 1.59 0.44; Ga -0.72 -1.70 1.46; Zn 2.50 0.59 0.04; Ga 0.07 2.39 -1.05; Zn -0.44 -1.75 -2.03; O 2.39 -1.42 0.37; O -1.70 2.03 -1.07; Zn -2.40 0.42 -2.07; O -0.96 -0.28 -3.18; O -1.46 -0.81 2.89; O 1.01 1.95 -2.55", "formation_energy_eV": {"r²SCAN": -0.37, "HSE06": -0.14, "DD-PBE0": 0.4, "HISS": 0.25, "HSE06, relaxed": -0.12}}, {"site": "O 124 (Ga3)", "its_metals_in_the_perfect_film_(and_how_many_O_each_has)": "Ga at 1.81 Å (4 O), Ga at 1.92 Å (5 O), Ga at 2.05 Å (5 O)", "hydrogen_is": "a hydroxyl", "hydrogen": [{"nearest_O_Å": 0.969, "next_O_Å": 2.45, "between_those_O_Å": 2.76, "nearest_O's_metals": "Ga at 1.89 Å (4 O), Ga at 2.06 Å (5 O)", "Bader_charge_e": 0.6}], "H's_wavenumbers_cm⁻¹": [3703, 987, 537], "film's_change": {"furthest_move": "O by 0.50 Å", "bonds_broken": "1 Ga–O"}, "atoms_within_3.5_Å_xyz": "H 0.00 0.00 0.00; O -0.66 -0.33 -0.63; Ga -2.25 0.69 -0.56; O 1.72 -1.70 -0.38; Ga 0.15 -2.12 -1.27; O 1.12 2.10 1.07; O -1.81 1.80 0.81; O 1.38 -0.52 2.40; O 1.99 1.20 -1.72; Ga -0.46 2.18 2.01; Ga 2.38 0.89 1.75; Zn 0.79 2.92 -0.74; Ga -2.50 -1.97 0.62; Zn 3.03 -0.52 -1.09; O -1.40 -2.91 -0.48; Ga 0.99 0.45 -3.08; Zn 1.91 -2.22 1.47; O 0.50 -1.30 -3.00; O -1.91 -1.54 2.35", "formation_energy_eV": {"r²SCAN": -0.37, "HSE06": -0.11, "DD-PBE0": 0.42, "HISS": 0.21, "HSE06, relaxed": -0.09}}, {"site": "O 141 (GaZn2)", "its_metals_in_the_perfect_film_(and_how_many_O_each_has)": "Ga at 1.82 Å (4 O), Zn at 1.90 Å (4 O), Zn at 1.94 Å (5 O)", "hydrogen_is": "a hydroxyl", "hydrogen": [{"nearest_O_Å": 0.97, "next_O_Å": 2.04, "between_those_O_Å": 3.0, "nearest_O's_metals": "Ga at 1.85 Å (4 O), Zn at 2.02 Å (4 O)", "Bader_charge_e": 0.62}], "H's_wavenumbers_cm⁻¹": [3614, 962, 569], "film's_change": {"furthest_move": "O by 1.46 Å", "move_over_0.5_Å": "6 O, 3 Zn and 1 Ga", "bonds_broken": "2 Ga–O and 5 Zn–O", "bonds_made": "3 Ga–O and 6 Zn–O"}, "atoms_within_3.5_Å_xyz": "H 0.00 0.00 0.00; O -0.88 -0.16 -0.37; O 1.81 0.19 0.91; O 1.49 -0.33 -1.88; Ga -1.17 -0.40 -2.17; O 0.61 -2.34 1.01; Zn -0.61 -1.44 2.20; Ga 2.48 0.97 -0.95; Zn -2.80 -0.46 0.20; Zn 1.60 -2.06 -1.19; Ga 2.23 -1.54 1.48; Ga 1.98 1.83 1.78; O -1.24 0.15 3.07; O 2.21 2.56 0.06; O -0.60 0.94 -3.31", "formation_energy_eV": {"r²SCAN": -0.36, "HSE06": -0.06, "DD-PBE0": 0.58, "HISS": 0.54, "HSE06, relaxed": -0.04}, "notes": ["Here or in a minimum beside it the film itself has relaxed for good, for which 0.08 eV, from the search, was added to every method's energy."]}, {"site": "O 141 (GaZn2)", "its_metals_in_the_perfect_film_(and_how_many_O_each_has)": "Ga at 1.82 Å (4 O), Zn at 1.90 Å (4 O), Zn at 1.94 Å (5 O)", "hydrogen_is": "a hydroxyl", "hydrogen": [{"nearest_O_Å": 0.98, "next_O_Å": 1.87, "between_those_O_Å": 2.85, "nearest_O's_metals": "Ga at 1.85 Å (4 O), Zn at 1.97 Å (4 O)", "Bader_charge_e": 0.64}], "H's_wavenumbers_cm⁻¹": [3406, 1044, 693], "film's_change": {"furthest_move": "Zn by 1.48 Å", "move_over_0.5_Å": "1 Zn and 3 O", "bonds_broken": "2 Ga–O and 4 Zn–O", "bonds_made": "3 Zn–O"}, "atoms_within_3.5_Å_xyz": "H 0.00 0.00 0.00; O -0.90 -0.07 -0.37; O 1.72 0.24 0.70; O 1.29 -0.02 -2.04; Ga -1.26 0.06 -2.18; O -0.11 0.76 2.59; Zn -0.70 -1.03 2.41; O 0.50 -2.21 1.50; Ga 2.34 1.07 -0.94; Zn -2.76 -0.42 0.16; Ga 1.30 1.82 1.75; Ga 2.14 -1.38 1.48; Zn 0.89 -1.86 -2.12; O 1.69 2.63 -0.06", "formation_energy_eV": {"r²SCAN": -0.33, "HSE06": -0.13, "DD-PBE0": 0.39, "HISS": 0.12, "HSE06, relaxed": -0.11}}], "lowest_H⁻_at_charge_−1,_from_164_starts": [{"hydrogen_is": "H on metal", "hydrogen": [{"nearest_O_Å": 2.814, "its_metals": "Zn at 1.59 Å (3 O), Zn at 1.73 Å (3 O)", "Bader_charge_e": -0.39}], "H's_wavenumbers_cm⁻¹": [1683, 1068, 541], "film's_change": {"furthest_move": "Zn by 1.83 Å", "move_over_0.5_Å": "5 Zn and 8 O", "bonds_broken": "6 Zn–O", "bonds_made": "2 Ga–O and 6 Zn–O"}, "atoms_within_3.5_Å_xyz": "H 0.00 0.00 0.00; Zn -0.24 0.63 -1.44; Zn -1.04 0.74 1.17; O -2.23 -0.74 1.55; O 0.24 1.25 2.52; O -0.10 -2.83 0.92; Ga -1.84 -2.27 0.67; O 0.72 2.32 -1.76; O -0.46 -0.46 -3.01; O -2.20 -1.84 -1.13; O -1.86 2.46 0.73; O -2.02 1.75 -1.89; O 2.49 -1.42 1.90; Ga -1.06 -2.15 -2.53", "formation_energy_eV": {"r²SCAN": -0.44, "HSE06": -0.68, "DD-PBE0": -1.26, "HISS": -1.08, "HSE06, relaxed": -0.7}}, {"hydrogen_is": "H on metal", "hydrogen": [{"nearest_O_Å": 2.608, "its_metals": "Zn at 1.55 Å (3 O)", "Bader_charge_e": -0.4}], "H's_wavenumbers_cm⁻¹": [1805, 677, 454], "film's_change": {"furthest_move": "Zn by 0.92 Å", "move_over_0.5_Å": "2 Zn and 1 O", "bonds_broken": "2 Zn–O", "bonds_made": "1 Ga–O and 1 Zn–O"}, "atoms_within_3.5_Å_xyz": "H 0.00 0.00 0.00; Zn 0.76 1.31 -0.31; Ga 1.11 -1.61 -1.37; O 2.40 -1.00 -0.23; O -0.49 -2.42 -0.98; O -1.78 0.20 -2.16; Ga -2.02 -1.48 -1.53; O -0.31 2.94 -0.44; O -1.08 -2.06 1.96; O 2.47 1.54 -1.21; O 0.98 -0.66 -2.97; Ga 2.30 -1.65 1.50; O 1.48 -0.70 2.91; Ga -0.42 0.44 -3.39", "formation_energy_eV": {"r²SCAN": 0.2, "HSE06": -0.01, "DD-PBE0": -0.59, "HISS": -0.41, "HSE06, relaxed": -0.04}}], "level_(+1/−1)_with_H⁻_alone_at_−1,_from_the_conduction_edge_eV": {"r²SCAN": -0.04, "HSE06": -0.27, "DD-PBE0": -0.82, "HISS": -0.6, "HSE06, relaxed": -0.29}, "methods_agree_on_its_sign": true, "lowest_hydroxyls_beside_two_trapped_electrons_at_charge_−1,_from_351_starts": [{"hydrogen_is": "a hydroxyl", "hydrogen": [{"nearest_O_Å": 1.002, "next_O_Å": 1.71, "between_those_O_Å": 2.71, "nearest_O's_metals": "Ga at 1.89 Å (4 O), Zn at 2.03 Å (4 O), Zn at 2.35 Å (3 O)", "Bader_charge_e": 0.63}], "trapped_electrons": {"of_the_highest_filled_level": "Zn with 2 O has 30% (and gains 0.68 e), Zn with 3 O has 25% (and gains 0.52 e)", "closest_of_those_metals": "Zn–Zn at 2.31 Å, against 4.96 in the perfect film"}, "H's_wavenumbers_cm⁻¹": [2996, 1162, 994], "film's_change": {"furthest_move": "Zn by 1.75 Å", "move_over_0.5_Å": "5 Zn, 9 O and 2 Ga", "bonds_broken": "1 Ga–O and 5 Zn–O", "bonds_made": "3 Ga–O and 5 Zn–O"}, "atoms_within_3.5_Å_xyz": "H 0.00 0.00 0.00; O 0.71 -0.53 0.46; O -1.16 0.83 -0.95; Ga 1.17 -2.11 -0.48; Zn 0.16 -0.71 2.41; Zn -1.07 -0.77 -2.16; O -0.76 1.88 1.57; Zn 2.37 1.01 -0.15; Ga -0.09 2.22 -1.52; Ga -2.30 1.43 0.56; O 1.19 2.62 -0.30; O 0.75 -1.74 -2.25; O -2.85 -0.27 1.10; O -2.46 -1.88 -1.39; O 0.05 -2.67 2.19", "formation_energy_eV": {"r²SCAN": -0.29, "HSE06": -0.59, "DD-PBE0": -1.17, "HISS": -0.99, "HSE06, relaxed": -0.62}, "notes": ["The film doesn't go back once this form is undone, but in r²SCAN stays 0.41 eV over where it began, which could hide a gain of its own."]}, {"hydrogen_is": "a hydroxyl", "hydrogen": [{"nearest_O_Å": 0.97, "next_O_Å": 2.19, "between_those_O_Å": 3.09, "nearest_O's_metals": "Ga at 1.93 Å (5 O), Ga at 1.95 Å (5 O)", "Bader_charge_e": 0.6}], "trapped_electrons": {"of_the_highest_filled_level": "Zn with 2 O has 24% (and gains 0.60 e), Ga with 3 O has 19% (and gains 0.65 e)", "closest_of_those_metals": "Zn–Ga at 2.36 Å, against 5.24 in the perfect film"}, "H's_wavenumbers_cm⁻¹": [3653, 1115, 539], "film's_change": {"furthest_move": "Zn by 1.91 Å", "move_over_0.5_Å": "1 Zn, 2 Ga and 7 O", "bonds_broken": "3 Ga–O and 3 Zn–O", "bonds_made": "3 Ga–O and 3 Zn–O"}, "atoms_within_3.5_Å_xyz": "H 0.00 0.00 0.00; O -0.87 -0.30 -0.32; O 2.01 0.84 -0.23; O 1.05 -1.27 1.77; Ga -2.14 -0.29 1.16; Ga -0.81 -0.71 -2.20; O -0.94 0.91 2.15; O 0.00 1.13 -2.38; Ga 1.06 2.22 -1.07; Ga 0.64 0.23 2.81; O -0.38 2.92 -0.12; Zn 2.67 -0.56 -1.58; O -1.74 -1.86 2.07; O 2.41 -2.21 -0.71; Ga 2.71 -1.84 1.07; O -1.53 -2.50 -1.86; Ga -0.07 -2.75 2.13", "formation_energy_eV": {"r²SCAN": 0.09, "HSE06": -0.17, "DD-PBE0": -0.72, "HISS": -0.54, "HSE06, relaxed": -0.18}}], "that_level_with_the_lower_of_H⁻_and_a_hydroxyl_beside_two_trapped_electrons_eV": {"r²SCAN": -0.04, "HSE06": -0.27, "DD-PBE0": -0.82, "HISS": -0.6, "HSE06, relaxed": -0.29}, "methods_agree_on_that_one's_sign": true, "notes": ["The defect was undone at 77 minima of charge +1, and gains of up to 0.08 eV were added back at 38 of all 374."], "run_times": ["rough r²SCAN relaxations of a search, in our DFT code, 170 runs (168 to 169 atoms): 62 to 2,901 s each on 4 vCPUs (AMD EPYC, Intel Xeon).", "r²SCAN single points at the search's sites, with the search for lower states, in our DFT code, 4 runs (169 atoms): 81 to 118 s each on one H100.", "r²SCAN relaxation and single point, in our DFT code, 16 runs (168 to 169 atoms): 138 to 823 s each on 8 vCPUs (AMD EPYC, Intel Xeon).", "single points in HSE06, DD-PBE0, HISS, with the search for lower states, in our DFT code, 25 runs (168 to 169 atoms): 38 to 59 s each on one H100.", "HSE06 relaxation and single point, in our DFT code, 14 runs (168 to 169 atoms): 21 to 33 s each on one H100.", "single points in r²SCAN, HSE06, DD-PBE0, HISS, with the search for lower states, in our DFT code (168 atoms): 124 s on one H100.", "single points in HSE06, with the search for lower states, in our DFT code (168 atoms): 37 s on one H100.", "the whole cell's rough r²SCAN force constants, by finite differences, in our DFT code, 20 runs (169 atoms): 120 to 163 s each on one H100.", "r²SCAN saddle search and single point, in our DFT code, 11 runs (169 atoms): 185 to 940 s each on 8 vCPUs (AMD EPYC, Intel Xeon).", "HSE06 saddle search and single point, in our DFT code, 11 runs (169 atoms): 24 to 78 s each on one H100.", "the molecule H₂ in each method, in our DFT code (2 atoms): 56 s on one H200.", "r²SCAN force constants by finite differences, in our DFT code, 13 runs (169 atoms): 329 to 1,549 s each on 8 vCPUs (AMD EPYC, Intel Xeon)."]}